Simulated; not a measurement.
{"formula": "Cr2S3", "space_group": "P2_1/m", "property": "effective masses", "method": {"name": "r²SCAN without spin–orbit coupling or phonons, as the bare bands' conductivity masses, averaged over each edge's carriers at 300 K", "program": "The DFT code and BoltzTraP2 26.3.1", "known_error": "We have no test on magnets, whose masses depend strongly on the functional."}, "notes": ["A carrier's mass is the harmonic mean over directions.", "The distance to the next band is the least at one k-point, among the states within 0.1 eV of the edge.", "The moments are held in their order, which a real crystal may have lost at 300 K. Another order, even of nearly the same energy, can halve or double a heavy mass.", "The remaining notes are on the crystal's structure and ground state.", "r²SCAN can choose the wrong magnetic order, or give one to a crystal that really has none."], "caution": "The crystal's structure or ground state is in some doubt; see the notes after the results.", "structure": {"cell": {"a": 6.011, "b": 3.449, "c": 8.68, "beta": 102.9}, "sites": [["Cr", "2e", 0.1369, 0.25, 0.1595], ["Cr", "2e", 0.2728, 0.25, 0.5109], ["S", "2e", 0.5232, 0.25, 0.334], ["S", "2e", 0.7715, 0.25, 0.9963], ["S", "2e", 0.962, 0.25, 0.652]], "relaxed_in": "r²SCAN", "starting_structure": "a calculated one from the Alexandria database"}, "values": {"electron_mass_mₑ": 1.6, "electron_masses_by_direction_mₑ": {"along b": 0.78, "at 18° from [101]": 1.9, "at 3° from [10−1]": 13}, "electron_density_of_states_mass_mₑ": 4.2, "effective_density_of_conduction_states_at_300_K_per_cm3": 2.1e+20, "distance_to_the_next_conduction_band_of_its_spin_eV": 0.03, "hole_mass_mₑ": 1.4, "hole_masses_by_direction_mₑ": {"at 2° from [10−1]": 0.75, "along b": 1.8, "at 23° from [101]": 5.3}, "hole_density_of_states_mass_mₑ": 3.0, "effective_density_of_valence_states_at_300_K_per_cm3": 1.3e+20, "distance_to_the_next_valence_band_of_its_spin_eV": 0.02}, "ground_state": {"method": "r²SCAN", "program": "dft", "energy_above_hull_meV_per_atom": 13, "magnetic_order": "antiferromagnetic"}, "notes_on_the_results": {"notes": ["The magnetic cell is twice as large as the crystal's primitive cell. That folds the bands, so the next band can be the same one, brought from another wavevector.", "The remaining notes are on the crystal's structure and ground state.", "The crystal lies 13 meV per atom above another structure of this formula, a measured one (COD 9007441) in space group R-3.", "Against the structure on which the magnetic orders were first compared, the lowest one's relaxation strains the crystal by up to 1.2% and shifts atoms by up to 0.08 Å.", "Without a U, the gap in r²SCAN of a compound with moments on an open d shell can be several times too narrow."]}, "run_times": {"this_property": ["r²SCAN single point with band energies, 7 runs (20 atoms, 108 k-points, spin-polarised): from 11 s (bands at 2 k-points) to 57 s (bands at 320 k-points) on 16 vCPUs (AMD EPYC), summing to 3.7 min.", "BoltzTraP2, band interpolation and Boltzmann transport (20 atoms, 16 bands, 629 irreducible k-points): 28 s on 4 vCPUs (AMD EPYC).", "Together these used 62 vCPU-minutes."]}}